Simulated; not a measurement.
{"formula": "ZnO", "space_group": "P6_3mc", "property": "point defect", "of": {"defect": "C on O's site", "site": ["O", "2b", "1/3", "2/3", 0.9588]}, "method": {"name": "HSE06 supercell at one k-point, with the atoms held where r²SCAN left them after a search in PBEsol, and corrected for its size", "program": "VASP 6.6.1, with our DFT code for the band gap and the permittivities, and pydefect 0.10.1 for the correction"}, "notes": ["VASP then ran HSE06 on six of the defect's structures and on the perfect cell, with the atoms held. Those are the states that were stable in r²SCAN or might become so, and the hybrid hasn't tested any other charge. The valence-band top is the perfect cell's highest level, moved by r²SCAN's step from its k-point to the true top, and the gap of 2.4 eV is HSE06's by our DFT code.", "The remaining notes are on the crystal's structure and ground state.", "A crystal with this formula and space group has been made, but this one began from another, predicted structure, and needn't have the same arrangement of atoms.", "The gap of an oxide of Zn, Cd, In or tetravalent Sn in r²SCAN is often half the real one."], "caution": "Some of these results are doubtful; see the notes after them.", "values": {"host_band_gap_eV": 2.44, "stable_charges": null, "transition_levels": [{"charges": "+4/+3", "above_valence_band_eV": 0.64, "below_conduction_band_eV": 1.79}, {"charges": "+3/+2", "above_valence_band_eV": null, "below_conduction_band_eV": null}, {"charges": "+2/0", "above_valence_band_eV": null, "below_conduction_band_eV": null}, {"charges": "0/-1", "above_valence_band_eV": 2.2, "below_conduction_band_eV": 0.24}]}, "structure": {"cell": {"a": 3.224, "c": 15.732}, "sites": [["Zn", "2a", 0, 0, 0], ["Zn", "2b", "1/3", "2/3", 0.1665], ["Zn", "2b", "1/3", "2/3", 0.8333], ["O", "2a", 0, 0, 0.1252], ["O", "2b", "1/3", "2/3", 0.292], ["O", "2b", "1/3", "2/3", 0.9588]], "relaxed_in": "r²SCAN", "starting_structure": "a calculated one from the Open Quantum Materials Database"}, "ground_state": {"method": "r²SCAN", "program": "our DFT code", "energy_above_hull_meV_per_atom": 6, "magnetic_order": "none"}, "notes_on_the_results": {"notes": ["Charges from +4 to −2 were calculated, in a supercell of 108 atoms whose images lie 9.7 Å apart. There, at one mean-value k-point, away from Γ, VASP relaxed 26 defect structures with PBEsol, and then, with r²SCAN, the best at each charge that the defect held. A relaxation stops, often at its first step in the second functional, once it is predicted to gain under 4 meV more in the first or 8 meV in the second, and that gain is counted. One that runs out of steps may have up to 50 meV left. The size correction (after Kumagai and Oba) uses a static permittivity of 9.1 to 9.4 by axis. Of three sites it is on the one that is lowest at a charge of −2, by 0.00 and 0.08 eV in PBEsol. Its other charges were started only there, and on another site its levels may differ.", "The study in r²SCAN has these doubts. The closed shell at a charge of +2 came out unstable beside a stable open one, from whose structure it wasn't started. So a lower form or spin of it may have been missed, and its energy and levels aren't settled. That charge may be the lowest in mid-gap, so the energy there isn't settled. The hybrid ran only on its structures, so a level beside a charge of +2 isn't settled here either.", "As the Fermi level rises through the gap, the defect's charge seems to go from +4 to +3, then +2, then 0, then −1. (+4/+3) lies 0.64 eV above the valence-band top and 1.79 eV below the conduction-band bottom. (+3/+2) isn't settled, and came out 1.22 eV above the valence-band top and 1.22 eV below the conduction-band bottom. (+2/0) isn't settled, and came out 1.28 eV above the valence-band top and 1.16 eV below the conduction-band bottom. It takes more than one electron at once (negative U), and there the charge +1 lies 0.14 eV higher. (0/−1) lies 2.20 eV above the valence-band top and 0.24 eV below the conduction-band bottom.", "Counting from the valence-band top, the study from r²SCAN's energies, in the same gap, has (+4/+3) at 0.61 eV; (+3/+1) at 1.09 eV; (+1/0) at 1.32 eV; (0/−1) at 2.21 eV. Not all of that study's levels are settled.", "At a charge of −1, with one unpaired electron and 45% of the atoms' spin on one C, it has 4 Zn at 1.93 to 1.97 Å, where O had 4 Zn at 1.97 Å. At a charge of 0, with two unpaired electrons and 48% of the atoms' spin on one C, it has 4 Zn at 1.97 to 2.01 Å, where O had 4 Zn at 1.97 Å. At a charge of +2, it has 1 O at 1.29 Å and 2 Zn at 1.93 to 2.14 Å, where O had 4 Zn at 1.97 Å (of which 2 Zn are now 2.23 to 3.46 Å away), and lies 1.2 Å off the site, and one Zn atom has moved 0.8 Å off its site. At a charge of +3, with one unpaired electron and 72% of the atoms' spin on one C, one O and one Zn, it has 1 O at 1.23 Å and 2 Zn at 2.03 to 2.15 Å, where O had 4 Zn at 1.97 Å (of which 2 Zn are now 2.69 to 3.54 Å away), and lies 1.3 Å off the site, and one Zn atom has moved 0.9 Å off its site. At a charge of +4, it has 1 O at 1.16 Å, where O had 4 Zn at 1.97 Å (of which 4 Zn are now 2.34 to 3.80 Å away), and lies 1.6 Å off the site, and one Zn atom has moved 1.4 Å off its site.", "At a charge of +4, HSE06 leaves a force of 1.7 eV/Å, net of any in the perfect cell, on an atom, so that state might gain up to some tenths of an eV by relaxing.", "No charge more positive than +4 was calculated, though it may reach one, so a level may be missing. Each charge's spin was chosen at a k-point that splits degenerate levels, and in PBEsol unless another came close there, so a higher one may be the true one. Only the nearest neighbours are listed, so longer bonds may be left out.", "HSE06 often makes so wide a gap too narrow, by a few tenths of an eV or, in the widest, by over 2 eV, so levels may lie further from one edge or both than is given, and one just inside the true gap may be missed.", "The remaining notes are on the crystal's structure and ground state.", "The crystal lies 6 meV per atom above another structure of this formula, a measured one (COD 2300450) in space group P6_3mc too but with its atoms arranged differently."], "on_the_method": {"known_error": "Only two deep acceptors' levels were checked, which were 0.06 and 0.13 eV deeper than measured."}}, "run_times": {"this_property": ["Our DFT code, r²SCAN single point (12 atoms, 98 k-points): 8 s on 4 vCPUs (AMD EPYC).", "Our DFT code, HSE06 single point (12 atoms, 162 k-points): 40 s on 16 vCPUs (AMD EPYC).", "Our DFT code, r²SCAN single point with band energies (12 atoms, 162 k-points, bands at 4 k-points): 9 s on 4 vCPUs (AMD EPYC).", "Our DFT code, r²SCAN DFPT Γ-point phonons, permittivity and Born charges with their ground state (12 atoms, 200 k-points, 675-point k-mesh for the density and further k-points of its own for the field's response): 90 s on 16 vCPUs (AMD EPYC).", "pydefect, finite-size charge corrections, 33 runs: 2 to 4 s each on 4 vCPUs, summing to 91 s.", "Its runs, timed or not, include those on the perfect crystal, and the semilocal search for the defect's structures."]}}